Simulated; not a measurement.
{"formula": "Sr2TaMoO6", "space_group": "P2_1/c", "property": "band gap and magnetic moments under pressure", "method": {"name": "r²SCAN+U (U = 2.7 eV on Mo), from cells of slightly less and more volume with the shape and atoms relaxed, at 0 K", "program": "dft", "known_error": "In our tests of r²SCAN on nine mostly stiff crystals without moments, the gap's dE/d ln V was on average 1.0 eV from the measured one and its dE/dP 7 meV per GPa, though a soft crystal's error per GPa can be many times that, and those tests say nothing of a magnet's slopes."}, "notes": ["The slopes leave out spin–orbit coupling, which can change them.", "The remaining notes are on the crystal's structure and ground state.", "The gap in r²SCAN+U may be too narrow, but a U on Mo or W can also open a gap in a crystal that is really a metal.", "r²SCAN+U can choose the wrong magnetic order, or give one to a crystal that really has none."], "caution": "The crystal's structure or ground state is in some doubt; see the notes after the results.", "values": {"gap_slope_with_pressure_meV_per_GPa": -17.4, "gap_slope_with_log_volume_eV": 2.99, "least_direct_gap_slope_with_log_volume_eV": 2.66, "log_moment_slope_with_log_volume": 0.2, "hydrostatic_bulk_modulus_GPa": 171}, "structure": {"cell": {"a": 5.705, "b": 5.709, "c": 9.873, "beta": 125.22}, "sites": [["Sr", "4e", 0.2466, 0.0238, 0.7504], ["Ta", "2a", 0, 0, 0], ["Mo", "2d", 0.5, 0, 0.5], ["O", "4e", 0.1783, 0.2262, 0.4682], ["O", "4e", 0.2426, 0.7113, 0.4698], ["O", "4e", 0.3016, 0.0113, 0.2421]], "relaxed_in": "r²SCAN+U (U = 2.7 eV on Mo)", "starting_structure": "a calculated one from the Alexandria database"}, "ground_state": {"method": "r²SCAN+U", "program": "dft", "energy_above_hull_meV_per_atom": 0, "band_gap_eV": 2.16, "band_gap_with_spin_orbit_eV": 2.14, "magnetic_order": "antiferromagnetic"}, "notes_on_the_results": {"notes": ["With 2% less and more volume (steps of 0.02 in ln V), and the shape and atoms relaxed, in the same magnetic order, the pressure changes by +3.58 and −3.28 GPa, which is a bulk modulus of 171 GPa. Each 1% of volume changes a by 0.31%, b by 0.36% and c by 0.32%, and the angles too.", "The r²SCAN+U gap changes by −60 meV when squeezed and by +60 meV when stretched, so dE/d ln V is 2.99 eV and dE/dP is −17.4 meV per GPa.", "The least direct gap changes by −53 meV when squeezed and by +53 meV when stretched, so its dE/d ln V is 2.66 eV and its dE/dP is −15.5 meV per GPa.", "The integral of the spin density's size, which is 0.30 μB per atom, changes by −0.41% when squeezed and by +0.39% when stretched, so d ln m/d ln V is 0.20.", "The remaining notes are on the crystal's structure and ground state.", "The lowest calculated mixture of competing phases rests on the fitted energy of Mo, with which that metal's compounds are usually off by 0.1 eV for each of its atoms, and seldom by over 0.3. Alloys and other metal-rich compounds of Mo are left out in r²SCAN+U, and one of them might lower the mixture."]}, "run_times": {"this_property": ["r²SCAN+U relaxation in a fixed cell, 9 runs (20 atoms, 150 k-points, spin-polarised): from 33 s (2 steps) to 67 s (4 steps) on 16 vCPUs (AMD EPYC), summing to 7.8 min.", "r²SCAN+U single point with band energies, 3 runs (20 atoms, 150 k-points, bands at 82 k-points, spin-polarised): 30 to 35 s each on 16 vCPUs (AMD EPYC), summing to 96 s.", "Together these used 2.5 vCPU-hours."]}}